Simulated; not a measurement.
{"formula": "Ca3Pd5Ga6", "space_group": "Pmmn", "property": "orbital make-up of the electronic states", "method": {"name": "r²SCAN, with Löwdin's projections of the states", "program": "our DFT code", "known_error": "In our tests on 61 crystals, our DFT code and VASP agreed within 0.05 eV on a centre and 1 point on a share nine times in ten, but another choice of orbitals often changes a share by 10 to 60% of itself, and typically moves a centre by 0.1 eV, or by 0.3 for an early metal's d and 0.7 for a metal's p."}, "notes": ["Our DFT code projects the states on free atoms' orbitals, made orthogonal by Löwdin's method, and our own script averages over energy, so counts and shares are approximate.", "A shell's centre is the mean energy of the middle 80% of its filled states, over all its element's atoms, and its marks are the means around their 10% and 90% points. Its count includes its share of the bonds, so a formally empty shell has one too.", "Energies are from the Fermi level, and states are counted down to −12 eV, or −17 for Ga 4s and Ga 4p. A shell may have gaps between its marks, so its centre is a mean and needn't be a level. Weight in a distant band can pull a mark far out, and the centre too.", "Densities of states are of both spins, and are converged to about 5%, except beside narrow peaks and in dips. Those at the Fermi level are averaged over about 0.1 eV, so beside a steep edge they take in its tail.", "The rest of the states lies in shells that aren't named, such as most elements' outer s, or in no orbital, as between the atoms. Most metals' empty p shells aren't projected on, so their neighbours' counts and shares take in part of that weight.", "The empty d shell of Ca is projected on for the shares, and not for the counts.", "The d shell of Ca is wide enough to take in part of the neighbours' states, so its weight at the Fermi level can be too high."], "structure": {"origin_choice": 2, "cell": {"a": 4.267, "b": 12.758, "c": 9.385}, "sites": [["Ca", "2a", 0.25, 0.25, 0.2386], ["Ca", "4e", 0.25, 0.5569, 0.2503], ["Pd", "2a", 0.25, 0.25, 0.7042], ["Pd", "4e", 0.25, 0.1348, 0.9639], ["Pd", "4e", 0.25, 0.5885, 0.6311], ["Ga", "2b", 0.25, 0.75, 0.0693], ["Ga", "2b", 0.25, 0.75, 0.4671], ["Ga", "4e", 0.25, 0.0997, 0.5169], ["Ga", "4e", 0.25, 0.5678, 0.9099]], "relaxed_in": "r²SCAN", "starting_structure": "a calculated one from the Alexandria database"}, "values": {"filled_shells": {"Pd 4d": {"electrons_per_atom": 9.4, "centre_eV": -3.4, "lower_mark_eV": -4.7, "upper_mark_eV": -2.1}, "Ga 4s": {"electrons_per_atom": 1.3, "centre_eV": -6.5, "lower_mark_eV": -8.9, "upper_mark_eV": -1.6}, "Ga 4p": {"electrons_per_atom": 2.3, "centre_eV": -2.94, "lower_mark_eV": -6.7, "upper_mark_eV": -0.4}}, "states_at_the_fermi_level_per_eV_per_atom": 0.47, "mean_states_per_eV_per_atom_in_ranges_from_the_fermi_level": {"−1.5 to 0 eV": 0.42, "−0.3 to 0 eV": 0.43, "0 to 0.3 eV": 0.43, "0 to 1.5 eV": 0.36}, "shares_at_the_fermi_level_percent": {"Ga 4p": 50, "Pd 4d": 18, "Ca 3d": 17, "Ga 4s": 6, "the rest": 8}, "states_at_the_fermi_level_per_eV_per_atom_of_its_element": {"Ca 3d": 0.37, "Pd 4d": 0.24, "Ga 4s": 0.065, "Ga 4p": 0.55}}, "ground_state": {"method": "r²SCAN", "program": "our DFT code", "energy_above_hull_meV_per_atom": 24, "magnetic_order": "none"}, "notes_on_the_results": {"notes": ["Within 1.5 eV of the Fermi level the density of states, per eV and atom and averaged over about 0.1 eV, is highest (0.48) at +0.05 eV. Within 1.5 eV of the Fermi level it is lowest (0.28) at +1.35 eV."]}, "run_times": {"this_property": ["Our DFT code, r²SCAN single point with density of states, 2 runs (28 atoms, 96 k-points, 672-point k-mesh for the density of states): 4.9 to 6.5 min each on 16 vCPUs (Intel Xeon).", "Of these, the runs added for the analysis of the shells (methods run: r²SCAN) used 79 vCPU-minutes.", "Of these, the runs added for the analysis of the Fermi level (methods run: r²SCAN) used 1.7 vCPU-hours.", "A calculation may also rest on runs that weren't added for it."]}}